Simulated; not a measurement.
{"formula": "Sr2RhCu3Ge4", "space_group": "P-4m2", "property": "Bader charges", "method": {"name": "r²SCAN, with Bader's analysis of the density", "program": "our DFT code", "known_error": "In our tests on over 100 crystals, our DFT code's and VASP's mean charges of an element differed by 0.01 e in the median, and by about 0.3 e at most, in perchlorates, where our DFT code's match a calculation with all the electrons."}, "notes": ["Sites are numbered by element in the order of the structure's list, and are given only where an element's atoms differ by 0.05 e or more.", "A Bader charge is not an oxidation state: in a salt it's usually smaller, and in an alloy it also counts how the atoms share the space.", "Our own script averages the atoms' charges, and gives any maximum of the density on a bond between two like atoms of a non-metal or metalloid to those atoms.", "Electrons between the atoms, as in an electride, count as an atom's unless the density has a maximum there."], "values": {"mean_charges_e": {"Sr": 1.38, "Rh": -0.69, "Cu": -0.23, "Ge": -0.34}, "charges_of_unlike_sites_e": {"Cu1": -0.1, "Cu2": -0.3}, "mean_basin_volumes_Å3": {"Sr": 17.8, "Rh": 20.8, "Cu": 15.9, "Ge": 20.4}}, "structure": {"cell": {"a": 4.264, "c": 10.198}, "sites": [["Sr", "2g", 0, 0.5, 0.2518], ["Rh", "1a", 0, 0, 0], ["Cu", "1b", 0.5, 0.5, 0], ["Cu", "2g", 0, 0.5, 0.6288], ["Ge", "1c", 0.5, 0.5, 0.5], ["Ge", "1d", 0, 0, 0.5], ["Ge", "2g", 0, 0.5, 0.8766]], "relaxed_in": "r²SCAN", "starting_structure": "a calculated one from the Alexandria database"}, "ground_state": {"method": "r²SCAN", "program": "our DFT code", "energy_above_hull_meV_per_atom": 73, "magnetic_order": "none"}, "run_times": {"this_property": ["Our DFT code, r²SCAN single point with Bader charges (10 atoms, 486 k-points): 71 s on 4 vCPUs (Intel Xeon)."]}}